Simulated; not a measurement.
{"property": "binding energies and charge levels of a defect pair", "host": "4H-SiC", "formula": "SiC", "space_group": "P6_3mc", "defect": "Ga on a site of Si next to Ti on a site of Si", "symbol": "Ga_Si–Ti_Si", "method": "The defects' values and the gaps are calculated by DFT, and not measured. The main ones are the hybrid HSE06's, with r²SCAN's beside them where those were obtained. The program is the DFT code, a plane-wave PAW code, at 420 eV, with one mean-value k-point in each supercell. In every functional the cell is held at r²SCAN's lattice, and the host's sites and the distances between them are r²SCAN's. At each charge r²SCAN relaxed many starts in the small cell (sites, bonds made or broken, spins and random moves), and the best of those in the main cell. HSE06 then relaxed the best few at the charges that might be stable, with further starts where a carrier might settle on one atom. In the main cell the lowest states' energies add r²SCAN's change from that k-point to a 2×2×2 mesh. Charged cells have Kumagai and Oba's correction (Phys. Rev. B 89, 195205), by our own code, with the static permittivity. Band edges are the perfect crystal's in the same functional, a hybrid's from a coarse mesh plus r²SCAN's change to a fine one, and they aren't shifted to the measured gap. As a check of the size, r²SCAN's lowest structures were relaxed again in the large cell. There is no spin–orbit coupling, dispersion term or vibrational energy. Each run's spin is collinear and fixed. Open shells with no net spin were tried only on dangling bonds in a covalent crystal, or where some moments had turned over by themselves. Holes on separate anions were mostly tried only with parallel spins, so their net spin is undecided.", "known_error": "Against 60 measured levels of pairs, most of them in Si and none a deep one in an oxide, this method's HSE06 missed by 0.09 eV on average and by at most 0.42, so close levels or spins may be in the wrong order, and 14 of the 60 came out metastable or at or beyond a band's edge. Against 18 measured binding energies HSE06 missed by 0.21 eV on average and by at most 0.74, nearly always binding too strongly. Other functionals' values weren't checked against measurements. Levels in wide-gap oxides and nitrides are probably less sure, since they move with the share of exact exchange. The large cell moved about 95% of r²SCAN's levels and bindings by 0.09 eV or less, though it tends to move a layered host's further. Searching 61 defects again, with three times the random moves, found a lower state in HSE06 for 5 of them, by 0.2 to 0.5 eV, and at 7 of 183 stable charges.", "definitions": "The two parts are nearest neighbours of their kinds of site, and an interstitial lies beside its partner or on an atom beside it. A binding energy is the separate parts' energy less the pair's, so it's positive where they attract. At a fixed charge the parts share it in the cheapest way that their counted states allow, which may leave a hole (h⁺) or an electron (e⁻) to the crystal. At a given Fermi level each has its own stable charge, and electrons come and go at that level. A neutral defect is the lowest of its neutral state and its charged ones with their carriers given to the crystal, at the band's edge or self-trapped. Each charge has the lowest sites, shape and spin that were found for it, so a level may join states on unlike sites. Levels are thermodynamic. Stable charges, structures and unlabelled values are HSE06's. A level at or just beyond an edge is of a localised state, and may lie inside the real gap, above all where HSE06's is too narrow. Another functional's values are for the same charges, from its own valence band, and may lie outside its own gap. They're left out where no such state was obtained in it, or its lowest isn't counted. A state isn't counted if a carrier has over 30% of its weight spread on the far half of the atoms, so shallow, hydrogen-like levels are missing, and such a donor or acceptor shows as charged across the gap. Nor is one in which the host breaks down at an extreme charge, by joining its anions with more holes than the parts bring or by further atoms leaving their sites, though most that have a milder charge's shape do count, as do most pairs with v_O at +2. Such states weren't searched in full. A state's energy is its cell's less the perfect cell's, with its electrons exchanged at the valence band's top and no reservoir for its atoms. Its nearest atoms are in Å from its middle. An atom's moment is the spin in its share of the cell, which can be a neighbour's dangling bond's. A small v is a vacancy.", "notes_with_values_in_HSE06_unless_they_name_another_method": [], "band_gap_eV": {"HSE06": 3.14, "r2SCAN": 2.6}, "binding_energies": {"at_fixed_charge": [{"reaction": "Ga_Si(0) + Ti_Si(0) → Ga_Si–Ti_Si(0)", "binding_eV": {"HSE06": 0.03, "r2SCAN": 0.02}}, {"reaction": "Ga_Si(-1) + Ti_Si(0) → Ga_Si–Ti_Si(-1)", "binding_eV": {"HSE06": 0.07, "r2SCAN": 0.06, "r2SCAN_in_the_large_cell": 0.06}}], "by_fermi_level_in_HSE06": [{"fermi_level": "the valence band's top", "reaction": "Ga_Si(0) + Ti_Si(0) → Ga_Si–Ti_Si(0)", "binding_eV": {"HSE06": 0.03}}, {"fermi_level": "mid-gap", "reaction": "Ga_Si(-1) + Ti_Si(0) → Ga_Si–Ti_Si(-1)", "binding_eV": {"HSE06": 0.07}}, {"fermi_level": "the conduction band's bottom", "reaction": "Ga_Si(-1) + Ti_Si(-1) → Ga_Si–Ti_Si(-1) + e⁻", "binding_eV": {"HSE06": -0.05}}], "between_neutral_defects_in_HSE06": {"binding_eV": {"HSE06": 0.03}, "with_their_carriers_in_the_crystal": []}, "further_apart_in_r2SCAN": {"charge": -1, "about": "Some pairings beyond nearest neighbours, on the nearest pair's kinds of site, each relaxed once at its spin, with no search. A negative energy means that it's bound more strongly.", "pairings": [{"sites_apart_Å": 4.36, "energy_above_the_nearest_pair_eV": {"r2SCAN": 0.04}}, {"sites_apart_Å": 4.36, "energy_above_the_nearest_pair_eV": {"r2SCAN": 0.05}}]}}, "stable_charges_in_HSE06": [0, -1], "charge_transition_levels": [{"transition": "(0/-1)", "above_valence_band_eV": {"HSE06": 0.18, "r2SCAN": 0.07}, "below_conduction_band_in_HSE06_eV": 2.96}], "parts_alone": {"Ga_Si": {"stable_charges_in_HSE06": [0, -1], "charge_transition_levels": [{"transition": "(0/-1)", "above_valence_band_eV": {"HSE06": 0.23, "r2SCAN": 0.11}, "below_conduction_band_in_HSE06_eV": 2.91}]}, "Ti_Si": {"stable_charges_in_HSE06": [0, -1], "charge_transition_levels": [{"transition": "(0/-1)", "above_valence_band_eV": {"HSE06": 3.02, "r2SCAN": 2.75, "r2SCAN_in_the_large_cell": 2.72}, "below_conduction_band_in_HSE06_eV": 0.12}]}}, "states": [{"method": "HSE06", "charge": 1, "stable_for_fermi_levels_eV": null, "net_spin_μB": 2, "structure": "One Ga lies on a 4-fold site of Si, with 4 C at 1.96 to 2.06 Å. One Ti lies on a 4-fold site of Si, with 4 C at 1.99 to 2.02 Å. Those two atoms are 3.01 Å apart. Its largest moments, in μB, are 0.32 on C, 0.24 on C, 0.18 on C and 0.11 on C.", "energy_eV": {"HSE06": -5005.704}, "of_which_Kumagai_Oba_correction_eV": 0.217}, {"method": "HSE06, with r²SCAN's change to the finer mesh in its energy", "charge": 0, "stable_for_fermi_levels_eV": [0.0, 0.18], "net_spin_μB": 1, "structure": "One Ga lies on a 4-fold site of Si, with 4 C at 1.98 to 2.06 Å. One Ti lies on a 4-fold site of Si, with 4 C at 1.97 to 2.00 Å. Those two atoms are 3.13 Å apart. Its largest moments, in μB, are 0.23 on C and 0.15 on C.", "energy_eV": {"HSE06": -5005.805}, "of_which_Kumagai_Oba_correction_eV": 0, "nearest_atoms": ["Ga 0.76 0.43 1.30", "Ti -0.76 -0.43 -1.30", "C -0.88 -0.49 0.67", "C 0.77 0.45 3.28", "C 0.89 -1.38 -1.91", "C -0.76 1.48 -1.91", "C -2.42 -1.38 -1.91", "C 2.43 -0.47 0.59", "C 0.79 2.36 0.59"], "next_state_found": {"method": "HSE06, with r²SCAN's change to the finer mesh in its energy", "higher_by_eV": {"HSE06": 0.03}, "net_spin_μB": 1, "structure": "One Ti lies on a 4-fold site of Si, with 4 C at 1.98 to 2.02 Å. One Ga lies on a 4-fold site of Si, with 4 C at 1.97 to 2.09 Å. Those two atoms are 3.04 Å apart. Its largest moments, in μB, are 0.32 on C and 0.11 on C."}}, {"method": "HSE06, with r²SCAN's change to the finer mesh in its energy", "charge": -1, "stable_for_fermi_levels_eV": [0.18, 3.14], "net_spin_μB": 0, "structure": "One Ga lies on a 4-fold site of Si, with 4 C at 1.99 to 2.01 Å. One Ti lies on a 4-fold site of Si, with 4 C at 1.96 to 2.01 Å. Those two atoms are 3.12 Å apart.", "energy_eV": {"HSE06": -5005.623}, "of_which_Kumagai_Oba_correction_eV": 0.074, "nearest_atoms": ["Ga 0.77 0.44 1.28", "Ti -0.77 -0.44 -1.28", "C -0.89 -0.52 0.68", "C 2.40 -0.50 0.61", "C 0.76 2.32 0.61", "C 0.88 -1.40 -1.90", "C -0.78 1.46 -1.90", "C 0.76 0.44 3.29", "C -2.43 -1.40 -1.90"], "next_state_found": {"method": "HSE06, with r²SCAN's change to the finer mesh in its energy", "higher_by_eV": {"HSE06": 0.07}, "net_spin_μB": 0, "structure": "One Ga lies on a 4-fold site of Si, with 4 C at 2.00 Å. One Ti lies on a 4-fold site of Si, with 4 C at 1.94 to 2.03 Å. Those two atoms are 3.08 Å apart."}}, {"method": "HSE06, with r²SCAN's change to the finer mesh in its energy", "charge": -2, "stable_for_fermi_levels_eV": null, "net_spin_μB": 1, "structure": "One Ga lies on a 4-fold site of Si, with 4 C at 1.98 to 2.02 Å. One Ti lies on a 4-fold site of Si, with 4 C at 2.04 to 2.06 Å. Those two atoms are 3.13 Å apart. Its largest moments, in μB, are 0.83 on Ti.", "energy_eV": {"HSE06": -5002.154}, "of_which_Kumagai_Oba_correction_eV": 0.483}], "search": {"charges_tried": [-3, -2, -1, 0, 1, 2, 3], "r2SCAN_relaxations_in_the_small_cell": 382, "r2SCAN_relaxations_in_the_main_cell": 25, "HSE06_relaxations": 13}, "host_crystal": {"lattice": "relaxed in r²SCAN", "primitive_cell_Å": ["3.0775 0.0000 0.0000", "-1.5388 2.6652 0.0000", "0.0000 0.0000 10.0765"], "atoms_Å": ["Si 0.0000 0.0000 10.0762", "Si 0.0000 0.0000 5.0380", "Si 0.0000 1.7768 2.5194", "Si 1.5388 0.8884 7.5577", "C 0.0000 0.0000 1.8885", "C 0.0000 0.0000 6.9268", "C 0.0000 1.7768 4.4143", "C 1.5388 0.8884 9.4526"], "static_permittivity_in_r2SCAN_xx_yy_zz": [9.7, 9.7, 10.4], "supercells": {"small": {"atoms": 96, "nearest_image_Å": 10.7}, "main": {"atoms": 160, "nearest_image_Å": 12.3, "matrix": [[0, 4, 0], [2, -1, -1], [-5, -2, 0]], "k_point": [0.188, 0.145, 0.25]}, "large": {"atoms": 320, "nearest_image_Å": 15.9}}}, "run_times": ["search of many r²SCAN relaxations, four at a time, in the small cell, 10 runs (96 atoms): 562 to 1,179 s each on 16 vCPUs (AMD EPYC).", "r²SCAN relaxation, in the main cell, 29 runs: 24 to 134 s each on 8 vCPUs (AMD EPYC).", "HSE06 band edges, in the primitive cell (8 atoms): 8 s on 32 vCPUs (AMD EPYC).", "r²SCAN band edges, in the primitive cell, 2 runs (8 atoms): 6 to 10 s each on 32 vCPUs (AMD EPYC).", "HSE06 relaxation, in the main cell, 14 runs: 5 to 16 s each on one H100.", "r²SCAN single point, in the main cell on 2×2×2 k-points, 28 runs: 35 to 270 s each on 16 vCPUs (AMD EPYC, Intel Xeon).", "r²SCAN single point, in the main cell, 12 runs: 23 to 56 s each on 8 vCPUs (AMD EPYC).", "r²SCAN relaxation, in the large cell: 31 s on 32 vCPUs (AMD EPYC).", "r²SCAN relaxation, in the large cell, 3 runs: 5 to 7 s each on one H100."]}